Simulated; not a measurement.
{"formula": "AgIn2", "space_group": "I4/mcm", "property": "shifts of the vibrations at Γ with pressure", "method": {"name": "harmonic modes at Γ, from force constants by perturbation theory in r²SCAN, in cells with 2% less and more volume, with the shape and atoms relaxed", "program": "The DFT code, with our own scripts for the modes and their slopes", "known_error": "In our only test on a metal, Sb, the slope was nearly twice the measured one, while in 14 insulators without moments, half of 62 measured slopes, all under 10 cm⁻¹ per GPa, were met within 0.4."}, "notes": ["A Grüneisen parameter is −d ln ν/d ln V, and a slope is that times the frequency over the bulk modulus, both at zero pressure and 0 K.", "Under 50 cm⁻¹ neither a Grüneisen parameter nor a slope counts as a value, since a small error in the forces can change them much.", "In our tests, two codes' Grüneisen parameters differed by up to 0.15 for lines above 170 cm⁻¹, and mostly by up to 0.4 for those from 90 to 150, and none under 90 was compared. For a line near 90 cm⁻¹ that pressure softens fast, they were −5.9 and −4.4.", "The k-points can move a metal's low modes far: in our tests a denser mesh raised one by half in one metal, and made a large imaginary one real in another.", "The remaining notes are on the crystal's structure and ground state.", "A real form can lie above another if it is made at high pressure or temperature. DFT can also misrank two forms, as r²SCAN puts rutile above anatase, and hcp Co above bcc."], "caution": "Some of these results are doubtful; see the notes after them.", "values": {"highest_mode_slope_cm-1_per_GPa": 7.1, "highest_mode_gruneisen_parameter": 2.58, "least_gruneisen_parameter_of_modes_from_50_cm-1": 2.2, "modes": [{"frequency_cm-1": 47, "symmetry": "Eg", "allowed_in": "Raman", "gruneisen_parameter": null, "slope_cm-1_per_GPa": null, "kinetic_energy_and_motion": "In 50%, Ag 50%"}, {"frequency_cm-1": 51, "symmetry": "Eu", "allowed_in": "infrared", "gruneisen_parameter": 2.8, "slope_cm-1_per_GPa": 2.3, "kinetic_energy_and_motion": "In 79%, Ag 21%"}, {"frequency_cm-1": 71, "symmetry": "B1u", "allowed_in": "neither Raman nor infrared", "gruneisen_parameter": 3.0, "slope_cm-1_per_GPa": 3.4, "kinetic_energy_and_motion": "In 100%"}, {"frequency_cm-1": 73, "symmetry": "A2u", "allowed_in": "infrared", "gruneisen_parameter": 3.1, "slope_cm-1_per_GPa": 3.8, "kinetic_energy_and_motion": "Ag 68%, In 32%"}, {"frequency_cm-1": 84, "symmetry": "A2g", "allowed_in": "neither Raman nor infrared", "gruneisen_parameter": 2.2, "slope_cm-1_per_GPa": 3.0, "kinetic_energy_and_motion": "In 89%"}, {"frequency_cm-1": 85, "symmetry": "B1g", "allowed_in": "Raman", "gruneisen_parameter": 2.7, "slope_cm-1_per_GPa": 3.8, "kinetic_energy_and_motion": "In 100%"}, {"frequency_cm-1": 103, "symmetry": "Eg", "allowed_in": "Raman", "gruneisen_parameter": 2.8, "slope_cm-1_per_GPa": 4.7, "kinetic_energy_and_motion": "Ag 50%, In 50%"}, {"frequency_cm-1": 111, "symmetry": "A1g", "allowed_in": "Raman", "gruneisen_parameter": 2.3, "slope_cm-1_per_GPa": 4.2, "kinetic_energy_and_motion": "In 100%"}, {"frequency_cm-1": 112, "symmetry": "B2g", "allowed_in": "Raman", "gruneisen_parameter": 2.4, "slope_cm-1_per_GPa": 4.4, "kinetic_energy_and_motion": "In 100%"}, {"frequency_cm-1": 130, "symmetry": "Eu", "allowed_in": "infrared", "gruneisen_parameter": 2.6, "slope_cm-1_per_GPa": 5.5, "kinetic_energy_and_motion": "In 52%, Ag 48%"}, {"frequency_cm-1": 170, "symmetry": "A2g", "allowed_in": "neither Raman nor infrared", "gruneisen_parameter": 2.58, "slope_cm-1_per_GPa": 7.1, "kinetic_energy_and_motion": "Ag 89%"}], "bulk_modulus_GPa": 62, "percent_change_of_axes_for_1_percent_of_volume": {"a": 0.33, "c": 0.34}}, "structure": {"cell": {"a": 6.895, "c": 5.658}, "sites": [["Ag", "4a", 0, 0, 0.25], ["In", "8h", 0.1548, 0.6548, 0]], "relaxed_in": "r²SCAN", "starting_structure": "a measured one from the Crystallography Open Database"}, "ground_state": {"method": "r²SCAN", "program": "dft", "energy_above_hull_meV_per_atom": 19, "magnetic_order": "none"}, "notes_on_the_results": {"notes": ["If it's really a metal, free electrons largely hide the infrared lines.", "A separate calculation of its harmonic spectrum, by frozen waves, found no imaginary mode at its own wavevectors.", "The remaining notes are on the crystal's structure and ground state.", "The crystal lies 19 meV per atom above another structure of this formula, one built by analogy with a form of AuIn₂, in space group Fm-3m."]}, "run_times": {"this_property": ["r²SCAN relaxation in a fixed cell, 7 runs (6 atoms, 9×9×9 k-mesh): from 6 s (1 step) to 9 s (3 steps) on 16 vCPUs (AMD EPYC), summing to 49 s.", "r²SCAN DFPT Γ-point phonons with their ground state, 3 runs (6 atoms, 9×9×9 k-mesh): 4.0 to 4.7 min each on 16 vCPUs (AMD EPYC), summing to 13 min.", "Together these used 3.7 vCPU-hours."]}}